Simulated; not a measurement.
{"formula": "CsRb2Ca2Cl7", "space_group": "I4/mmm", "property": "orbital make-up of the electronic states", "method": {"name": "r²SCAN+rVV10, with Löwdin's projections of the states", "program": "our DFT code", "known_error": "In our tests on 61 crystals, our DFT code and VASP agreed within 0.05 eV on a centre and 1 point on a share nine times in ten, but another choice of orbitals often changes a share by 10 to 60% of itself, and typically moves a centre by 0.1 eV, or by 0.3 for an early metal's d and 0.7 for a metal's p."}, "notes": ["Our DFT code projects the states on free atoms' orbitals, made orthogonal by Löwdin's method, and our own script averages over energy, so counts and shares are approximate.", "A shell's centre is the mean energy of the middle 80% of its filled states, over all its element's atoms, and its marks are the means around their 10% and 90% points. Its count includes its share of the bonds, so a formally empty shell has one too.", "Energies are from the valence-band top, and states are counted down to −17 eV. A shell may have gaps between its marks, so its centre is a mean and needn't be a level. Weight in a distant band can pull a mark far out, and the centre too.", "The shares of the highest filled and the lowest empty state are means over any states that are degenerate with them. Those within 0.3 eV can differ, since a flatter band nearby can outweigh that state.", "The empty d shell of Ca is projected on for the shares, and not for the counts.", "The empty d shell of Cs isn't projected on, so the other atoms' shares take in part of that weight.", "The d shell of Ca is wide enough to take in part of the neighbours' states, so its weight in the filled states can be too high.", "These states are calculated without spin–orbit coupling, which would split Cs 5p and Rb 4p.", "The remaining notes are on the crystal's structure and ground state.", "The gap of a halide in r²SCAN+rVV10 is typically 25 to 35% too narrow, by our tests."], "caution": "Some of these results are doubtful; see the notes after them.", "structure": {"cell": {"a": 5.328, "c": 26.97}, "sites": [["Cs", "2a", 0, 0, 0], ["Rb", "4e", 0, 0, 0.1823], ["Ca", "4e", 0, 0, 0.3991], ["Cl", "2b", 0, 0, 0.5], ["Cl", "4e", 0, 0, 0.3004], ["Cl", "8g", 0, 0.5, 0.0981]], "relaxed_in": "r²SCAN+rVV10", "starting_structure": "a calculated one from the Alexandria database"}, "values": {"filled_shells": {"Cs 5p": {"electrons_per_atom": 6.0, "centre_eV": -5.97, "lower_mark_eV": -6.0, "upper_mark_eV": -5.9}, "Rb 4p": {"electrons_per_atom": 6.0, "centre_eV": -8.57, "lower_mark_eV": -8.6, "upper_mark_eV": -8.5}, "Cl 3p": {"electrons_per_atom": 5.8, "centre_eV": -0.97, "lower_mark_eV": -1.9, "upper_mark_eV": -0.2}}, "shares_within_0.3_eV_of_the_valence_band_top_percent": {"Cl 3p": 98, "Ca 3d": 1, "the rest": 1}, "shares_within_0.3_eV_of_the_conduction_band_bottom_percent": {"Ca 3d": 4, "Cl 3p": 2, "the rest": 94}, "shares_of_the_highest_filled_state_percent": {"Cl 3p": 100}, "shares_of_the_lowest_empty_state_percent": {"Cl 3p": 1, "the rest": 99}}, "ground_state": {"method": "r²SCAN+rVV10", "program": "our DFT code", "energy_above_hull_meV_per_atom": 13, "magnetic_order": "none"}, "notes_on_the_results": {"notes": ["The highest energy at which Cs 5p holds most of the states is −5.87 eV, and the next band begins 3.10 eV above that. The highest energy at which Rb 4p holds most of the states is −8.52 eV, and the next band begins 2.45 eV above that.", "The rest of the states lies in shells that aren't named, such as most elements' outer s, or in no orbital, as between the atoms. At the conduction-band bottom it is so large that the named shells are a poor description. Most metals' empty p shells aren't projected on, so their neighbours' counts and shares take in part of that weight."]}, "run_times": {"this_property": ["Our DFT code, r²SCAN+rVV10 single point with density of states, 2 runs (12 atoms, 5×5×5 k-mesh, 11×11×11 k-mesh for the density of states): 31 to 33 s each on 16 vCPUs (Intel Xeon).", "Of these, the runs added for the analysis of the shells (methods run: r²SCAN+rVV10) used 8.3 vCPU-minutes.", "Of these, the runs added for the analysis of the band edges (methods run: r²SCAN+rVV10) used 8.8 vCPU-minutes.", "A calculation may also rest on runs that weren't added for it."]}}